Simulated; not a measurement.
{"property": "formation energy and charge levels of a defect in a 2D semiconductor or insulator", "host": "monolayer BiOCl (matlockite type)", "formula": "BiOCl", "defect": "an interstitial of Cl inside the layer", "symbol": "Cl_i", "series": ["Interstitials in monolayer BiOCl, with what is put in changing", "Monolayers with Cl as an interstitial, with the host changing"], "method": "Plane-wave PAW DFT in our DFT code, on a free-standing monolayer that repeats only in its plane, with no symmetry and no vibrations. r²SCAN+rVV10 made 84 rough relaxations in a cell of 54 sites at one k-point, from different sites, remade bonds, random moves and net spins, and from the lowest neutral shapes among 120 relaxations in the learned potential PET-MAD and in another. r²SCAN+rVV10 relaxed the lowest few at each charge in the main cell of 150 sites at Γ, and HSE06, which has no dispersion here, relaxed the lowest few of those, and each charge's shape at the next. r²SCAN+rVV10 also tried HSE06's lowest. rev-vdW-DF2 relaxed only r²SCAN+rVV10's lowest, or failing that HSE06's. Each of these three functionals has its own lattice, which is held. Forces were brought under 0.025 eV/Å. The charges from −2 to +2 were tried. The screened hybrid is a single point on HSE06's structure. It is r²SCAN with a share of exact exchange that follows the sheet's calculated screening, from 16% at short range to 100% at long range. Spin–orbit coupling is only in the values that name it, which are single points with any moment along the normal. Each listed charge's lowest state in the main cell was tested by our DFT code's search for lower electronic states. A charged cell is corrected to a lone defect by our own form of the dielectric-slab correction (after Komsa and others, Phys. Rev. X 4, 031044), with r²SCAN+rVV10's static polarisabilities and the far atoms' potentials.", "lab_check_and_known_error": "This kind missed its lab check for levels, sites and ionisation energies, and passed it for the type of doping. The levels were measured by tunnelling in Mo and W dichalcogenides on substrates, while these sheets are free, and are themselves uncertain by 0.1 to 0.35 eV. With spin–orbit shifts added, HSE06's one-electron levels missed 21 measured depths by 0.30 eV on average (14% of the gap, against a mark of 10%), mostly by being shallower, and ordered 87% of clearly different pairs rightly. Its charge transition levels missed 12 by 0.29 eV (15%), the screened hybrid's by 0.27 (14%), and both ordered only 55% rightly. HSE06 had the measured type of doping in 24 of 26 cases, and the site, shape or spin in 10 of 14, some of them measured on thicker crystals, and two hosts' ionisation energies missed by 3% on average. Before doubtful measurements were set aside those were 25 of 29, 10 of 15 and, for three hosts, 6%. No formation energy was checked against a measurement. In r²SCAN+rVV10, and mostly in Mo and W dichalcogenides, a cell about twice as large moved formation energies and levels by 0.02 eV on average (under 1% of the mean energy or gap), though a shallow carrier's can move by 0.2. In that functional VASP repeated 49 formation energies to 0.02 eV on average (0.7% of their mean size), and 99 levels to under 0.01 eV (0.3% of the gap). In 59 cases from across this kind, a search with three times the starts found an HSE06 state that was over 0.1 eV lower (4% of a typical gap) at 10 of 195 charges, by up to 0.85 eV, though at none in a Mo or W dichalcogenide.", "definitions": "A defect counts as named while its guests stay near their sites and no other atom leaves its own by most of a bond. Other defects of the same atoms, such as swaps, weren't searched in full. Charge transition levels are thermodynamic, between the lowest shapes and spins found at each charge, and include the weakly screened energy of charging a sheet in vacuum. Of the band gaps, only the screened hybrid's and G₀W₀'s have that energy too, so a level just beyond another method's edge (a negative depth) can be inside a free sheet's gap. The screened hybrid's depths can be a few tenths of an eV too large, as its gap is mostly wider than G₀W₀'s and lacks spin–orbit coupling. A substrate or a dielectric would narrow the gap, and make donors and acceptors shallower. A carrier spreads over the cell if its mean weight on the outer half of the atoms is over 60% of that on all. A charge that is only such a carrier isn't counted, and a method that doesn't hold a charge has no value for its levels. A defect that is positive at mid-gap acts as a donor, and one that is negative as an acceptor, while a neutral one may still be a deep trap. There two charges are given where a level lies within 0.1 eV, and a neutral defect's spread carrier counts as given up. The screening length is 2π times the in-plane polarisability. One-electron levels are Kohn–Sham eigenvalues above that method's valence band, aligned by the far atoms with no charge correction. They're among the ten bands on either side of the last filled one, less those that spread over the cell. Without spin or spin–orbit coupling each holds two electrons. HSE06's solid reservoirs have r²SCAN+rVV10's cells, which are scaled to its own minimum unless they hold layers, chains or molecules. In a limit that is rich in one of the host's elements, the monolayer sets the other's, and no further compound is considered. A method in which the monolayer is unstable against its elements has no such limits. Heights count from the bent sheet, and nearest atoms are in Å from the defect's middle, with z along the normal. Moments are Hirshfeld's. A small v is a vacancy.", "notes": ["In HSE06 and r²SCAN+rVV10 neutral Cl_i is metastable, since the same atoms are lower as another defect, which is described at the end. No barrier between them was calculated, and no other neutral value is of that form.", "Cl_i(+2) is counted, in r²SCAN+rVV10 and the runs that start from it, with another shape. There: One Cl lies in the sheet's middle plane, bridging two atoms, with 2 O at 1.76 Å and 2 Bi at 2.69 Å. Of the host's atoms, these have drawn together: Bi–Cl from 3.06 to 2.60 Å (×2). Of the host's atoms, these have drawn apart: Bi–O from 2.30 to 3.21 Å, Bi–O from 2.30 to 3.22 Å (×3) and O–O from 2.72 to 3.53 Å. The sheet bends by 0.2 Å across the cell.", "At the charge -1 the atoms ended as another defect than HSE06's, or didn't settle, in r²SCAN+rVV10, rev-vdW-DF2 and r²SCAN+rVV10 with spin–orbit coupling, so those values are left out.", "At the charge -2, HSE06 didn't hold a further electron at the defect, though a run held it with the same atoms as another defect.", "This interstitial is highly metastable, and pushes one of the host's atoms off its site at only some charges. Each form is the lowest that stayed inside the sheet, so its levels and its stable and mid-gap charges may join different centres, and depend on which forms count.", "In HSE06 the charge +2 isn't listed as stable, since it's the lowest only at Fermi levels where the perfect sheet itself traps carriers, or within 0.05 eV of those.", "In the screened hybrid the charge +2 is stable over less than 0.15 eV, which is within the method's error."], "host_values": {"lattice_constants_Å": {"HSE06": [3.855], "r²SCAN+rVV10": [3.851], "rev-vdW-DF2": [3.877]}, "bonds_in_HSE06_Å": {"Bi–O": [2.3], "Bi–Cl": [3.06]}, "band_gap_eV": {"HSE06": 3.77, "screened hybrid": 4.93, "r²SCAN+rVV10": 3.2, "rev-vdW-DF2": 2.75, "r²SCAN+rVV10 with spin–orbit coupling": 2.85, "G₀W₀ from r²SCAN, on HSE06's structure": 4.82}, "valence_band_from_the_vacuum_eV": {"HSE06": -8.18, "screened hybrid": -8.81, "r²SCAN+rVV10": -7.71, "rev-vdW-DF2": -7.66, "r²SCAN+rVV10 with spin–orbit coupling": -7.74}, "static_screening_length_in_r²SCAN+rVV10_Å": 226.0, "carriers_trapped_by_the_perfect_sheet": {"about": "In the same cells and methods, the sheet with no defect was searched for a pair of holes or of electrons that traps itself, from joined atoms and broken bonds, and in HSE06 for a single carrier, from a few distortions. A positive depth means that they are lower trapped than in the band, and a negative one that the state is metastable. No barrier to trapping was calculated, and none of this was checked against a measurement.", "states": [{"carriers": "two electrons", "structure_in_HSE06": "Of the host's atoms, these have drawn together: Bi–Bi from 3.86 to 3.00 Å. Of the host's atoms, these have drawn apart: Bi–O from 2.30 to 2.90 Å and Bi–O from 2.30 to 2.91 Å.", "transition": "(0/-2)", "below_the_conduction_band_eV": {"HSE06": -0.48, "screened hybrid": 0.02, "r²SCAN+rVV10": -0.71}}, {"carriers": "a hole", "structure_in_HSE06": "No bond is made or broken. The largest moment is 0.16 μB, on Bi.", "transition": "(+1/0)", "above_the_valence_band_eV": {"HSE06": -0.05, "screened hybrid": 0.51}}, {"carriers": "two holes", "structure_in_HSE06": "One O lies 1.30 Å sideways from a site of O, with 1 O at 1.45 Å and 2 Bi at 2.29 Å. From it, that site's other neighbours are 3 O at 3.00 (×2) and 3.87 Å and 2 Bi at 3.45 Å.", "transition": "(+2/0)", "above_the_valence_band_eV": {"HSE06": 0.07, "screened hybrid": 0.5, "r²SCAN+rVV10": -0.53}}]}, "formation_energy_eV_per_formula_unit": {"HSE06": -3.67, "r²SCAN+rVV10": -4.31, "rev-vdW-DF2": -4.11}}, "formation_energy_when_neutral_eV": {"caution": "Some of these results are doubtful; see the notes after them.", "from Cl₂ gas": {"HSE06": 4.6, "r²SCAN+rVV10": 4.84, "rev-vdW-DF2": 4.63}, "notes_on_the_results": {"caution": ["At the charge 0 the same atoms were 3.5 eV lower as another defect, in HSE06, which isn't counted."]}}, "energy_released_as_the_free_neutral_atom_joins_the_sheet_eV": {"HSE06": -3.3, "r²SCAN+rVV10": -3.53, "rev-vdW-DF2": -3.22}, "charge_with_the_Fermi_level_at_mid_gap": {"HSE06": "+1", "screened hybrid": "+1"}, "charges_stable_within_the_gap": {"HSE06": [1, 0], "screened hybrid": [2, 1, 0, -1]}, "charge_transition_levels": [{"transition": "(+2/+1)", "caution": "Some of these results are doubtful; see the notes after them.", "from_the_vacuum_eV": {"HSE06": -8.13, "screened hybrid": -8.21, "r²SCAN+rVV10": -7.94, "rev-vdW-DF2": -7.87, "r²SCAN+rVV10 with spin–orbit coupling": -7.98}, "above_the_valence_band_eV": {"HSE06": 0.05, "screened hybrid": 0.6, "r²SCAN+rVV10": -0.22, "rev-vdW-DF2": -0.21, "r²SCAN+rVV10 with spin–orbit coupling": -0.25}, "below_the_conduction_band_eV": {"HSE06": 3.72, "screened hybrid": 4.33, "r²SCAN+rVV10": 3.42, "rev-vdW-DF2": 2.96, "r²SCAN+rVV10 with spin–orbit coupling": 3.09}, "notes_on_the_results": {"caution": ["In HSE06 and the screened hybrid the perfect sheet's own level for trapped holes is deeper than this one or within 0.2 eV of it, so in this step the defect holds them little better, if at all. At the charge +2, r²SCAN+rVV10 has another shape or spin than HSE06, and rev-vdW-DF2 starts from that. At the charge +1 the same atoms were 0.2 eV lower as another defect, in HSE06, which isn't counted."]}}, {"transition": "(+1/0)", "caution": "Some of these results are doubtful; see the notes after them.", "from_the_vacuum_eV": {"HSE06": -5.68, "screened hybrid": -5.74, "r²SCAN+rVV10": -5.53, "rev-vdW-DF2": -5.49, "r²SCAN+rVV10 with spin–orbit coupling": -5.88}, "above_the_valence_band_eV": {"HSE06": 2.5, "screened hybrid": 3.07, "r²SCAN+rVV10": 2.18, "rev-vdW-DF2": 2.17, "r²SCAN+rVV10 with spin–orbit coupling": 1.86}, "below_the_conduction_band_eV": {"HSE06": 1.27, "screened hybrid": 1.86, "r²SCAN+rVV10": 1.01, "rev-vdW-DF2": 0.59, "r²SCAN+rVV10 with spin–orbit coupling": 0.99}, "notes_on_the_results": {"caution": ["At the charge +1 the same atoms were 0.2 eV lower as another defect, in HSE06, which isn't counted. At the charge 0 the same atoms were 3.5 eV lower as another defect, in HSE06, which isn't counted."]}}, {"transition": "(0/-1)", "caution": "Some of these results are doubtful; see the notes after them.", "from_the_vacuum_eV": {"HSE06": -4.39, "screened hybrid": -4.39}, "above_the_valence_band_eV": {"HSE06": 3.79, "screened hybrid": 4.42}, "below_the_conduction_band_eV": {"HSE06": -0.02, "screened hybrid": 0.52}, "notes_on_the_results": {"caution": ["At the charge 0 the same atoms were 3.5 eV lower as another defect, in HSE06, which isn't counted. At the charge -1 the same atoms were 6.0 eV lower as another defect, in HSE06, which isn't counted."]}}], "agreement_of_the_methods": "HSE06, r²SCAN+rVV10 and rev-vdW-DF2 agree on the sign of the formation energy from the elements, and span 0.24 eV, or 5% of the largest. HSE06 and screened hybrid agree on its charge at mid-gap. From the vacuum, the 4 functionals' (+2/+1) levels span 0.34 eV, or 9% of HSE06's gap. From the vacuum, the 4 functionals' (+1/0) levels span 0.25 eV, or 7% of HSE06's gap. From the vacuum, the 2 functionals' (0/-1) levels span 0.00 eV, or 0% of HSE06's gap.", "states": [{"charge": 2, "method": "HSE06", "net_spin_μB": 1, "structure": "One Cl lies 0.13 Å from the sheet's middle plane, with 1 O at 1.66 Å and 2 Bi at 2.81 and 2.83 Å. Of the host's atoms, these have drawn together: Bi–Cl from 3.06 to 2.54 Å, Bi–Cl from 3.06 to 2.57 Å, Bi–Cl from 3.06 to 2.58 Å and Bi–Cl from 3.06 to 2.69 Å. Of the host's atoms, these have drawn apart: Bi–Cl from 3.06 to 3.54 Å, Bi–Cl from 3.06 to 3.55 Å, Bi–Cl from 3.06 to 3.79 Å, Bi–Cl from 3.06 to 4.07 Å and Bi–Cl from 3.06 to 4.28 Å, among others. The sheet bends by 0.3 Å across the cell.", "largest_moments_μB": ["Cl 0.18", "Cl 0.18", "Bi 0.16", "O 0.13", "O 0.10", "O 0.09", "Cl 0.07"], "Bader_charges_e": ["Cl +0.18"], "one_electron_levels_in_the_gap_eV": {"HSE06": ["0.10: up, filled, 42% on Cl, 35% on O, 23% on Bi", "1.09: down, empty, 43% on Cl, 33% on O, 23% on Bi"], "r²SCAN+rVV10 with spin–orbit coupling": ["0.07: filled", "0.39: empty"]}, "charge_correction_eV": 2.23, "nearest_atoms": ["Cl 0.00 0.00 -0.10", "O -1.19 -0.98 0.52", "O 1.71 1.23 -0.86", "Bi 1.77 -0.60 -2.20", "Bi -1.34 1.16 2.11", "O -2.74 1.29 0.48", "O 1.05 -2.94 0.13", "O -0.68 3.11 -0.04", "Cl 1.08 -1.10 2.75", "O 3.08 -0.95 -0.45", "Bi -2.89 -1.07 -1.12", "Bi 3.09 1.16 0.89", "Cl -0.25 1.61 -3.14", "Bi -0.56 -3.00 1.55", "Bi 1.01 3.23 -1.40", "Cl -0.89 -2.68 -2.48", "O -2.90 -2.85 0.08", "Cl 1.19 2.95 2.51", "Bi -2.74 2.98 -1.02", "Bi 3.07 -2.70 1.05", "O 3.15 3.14 -0.10", "Cl -2.92 -0.55 3.22"], "next_states_found": [{"higher_by_eV": {"HSE06": 0.17}, "net_spin_μB": 1, "structure": "One Cl lies in the sheet's middle plane, with 1 O at 1.60 Å and 2 Bi at 2.79 and 2.89 Å. Of the host's atoms, these have drawn together: Bi–Cl from 3.06 to 2.53 Å, Bi–Cl from 3.06 to 2.56 Å, Bi–Cl from 3.06 to 2.58 Å, Bi–Cl from 3.06 to 2.64 Å and Bi–Cl from 3.06 to 2.70 Å. Of the host's atoms, these have drawn apart: Bi–Cl from 3.06 to 3.61 Å, Bi–Cl from 3.06 to 3.68 Å, Bi–Cl from 3.06 to 3.75 Å, Bi–Cl from 3.06 to 3.91 Å and Bi–O from 2.30 to 2.81 Å, among others. The sheet bends by 0.2 Å across the cell."}, {"higher_by_eV": {"HSE06": 0.24}, "net_spin_μB": 1, "structure": "One Cl lies in the sheet's middle plane, bridging two atoms, with 2 O at 1.75 Å and 2 Bi at 2.76 Å. Of the host's atoms, these have drawn together: Bi–Cl from 3.06 to 2.58 Å (×2). Of the host's atoms, these have drawn apart: Bi–O from 2.30 to 2.89 Å, Bi–O from 2.30 to 2.90 Å, Bi–O from 2.30 to 3.15 Å (×2), Bi–O from 2.30 to 3.38 Å (×2) and O–O from 2.73 to 3.51 Å. The sheet bends by 0.2 Å across the cell."}]}, {"charge": 1, "method": "HSE06", "net_spin_μB": 0, "structure": "One Cl lies in the sheet's middle plane, with 1 O at 1.68 Å and 2 Bi at 2.78 and 2.80 Å. Of the host's atoms, these have drawn together: Bi–Cl from 3.06 to 2.56 Å, Bi–Cl from 3.06 to 2.57 Å and Bi–Cl from 3.06 to 2.58 Å. Of the host's atoms, these have drawn apart: Bi–Cl from 3.06 to 3.51 Å, Bi–Cl from 3.06 to 3.67 Å, Bi–Cl from 3.06 to 3.79 Å, Bi–Cl from 3.06 to 3.86 Å and Bi–Cl from 3.06 to 3.89 Å, among others. The sheet bends by 0.3 Å across the cell.", "Bader_charges_e": ["Cl +0.17"], "one_electron_levels_in_the_gap_eV": {"HSE06": [], "r²SCAN+rVV10 with spin–orbit coupling": []}, "charge_correction_eV": 0.58, "nearest_atoms": ["Cl 0.00 0.00 0.03", "O 1.24 -0.95 0.66", "O -1.62 1.20 -0.81", "Bi -1.66 -0.60 -2.11", "Bi 1.42 1.16 2.14", "O -1.01 -2.93 0.19", "O 2.77 1.31 0.49", "O -3.04 -0.95 -0.41", "O 0.72 3.15 -0.10", "Cl -1.04 -1.16 2.87", "Bi 2.90 -1.01 -1.05", "Cl 0.64 1.38 -2.93", "Bi -3.04 1.19 0.88", "Bi 0.60 -3.00 1.61", "Bi -0.93 3.19 -1.52", "Cl 0.92 -2.66 -2.44", "Cl -1.14 2.98 2.50", "O 2.93 -2.82 0.12", "Bi -3.04 -2.68 1.08", "Bi 2.74 2.99 -1.05", "O -3.14 3.15 -0.13", "Cl 3.01 -0.50 3.29"], "next_states_found": [{"higher_by_eV": {"HSE06": 0.07}, "net_spin_μB": 0, "structure": "One Cl lies in the sheet's middle plane, bridging two atoms, with 2 O at 1.87 Å and 2 Bi at 2.76 Å. Of the host's atoms, these have drawn together: Bi–Cl from 3.06 to 2.57 Å (×2) and Bi–Cl from 3.06 to 2.67 Å (×2). Of the host's atoms, these have drawn apart: Bi–Cl from 3.06 to 3.69 Å, Bi–Cl from 3.06 to 3.70 Å, Bi–Cl from 3.06 to 3.82 Å, Bi–Cl from 3.06 to 3.83 Å and Bi–O from 2.30 to 3.18 Å, among others. The sheet bends by 0.3 Å across the cell."}]}, {"charge": 0, "method": "HSE06", "net_spin_μB": 1, "structure": "One Bi lies 2.28 Å outwards and 0.19 Å sideways from a site of Bi, with 3 Cl at 2.58, 2.63 and 2.91 Å. From it, that site's other neighbours are 1 Cl at 3.02 Å and 4 O at 3.49, 4.22, 4.43 and 4.75 Å. One Cl lies 0.89 Å inwards and 1.12 Å sideways from a site of Bi, with 1 O at 1.65 Å and 1 Bi at 2.76 Å. Of the host's atoms, these have drawn together: Bi–Cl from 3.06 to 2.66 Å. Of the host's atoms, these have drawn apart: Bi–Cl from 3.06 to 3.55 Å, Bi–Cl from 3.06 to 3.56 Å, Bi–Cl from 3.06 to 3.59 Å, Bi–Cl from 3.06 to 3.78 Å and Bi–Cl from 3.06 to 3.95 Å, among others. The sheet bends by 0.1 Å across the cell.", "largest_moments_μB": ["Bi 0.79"], "Bader_charges_e": ["Bi +1.26", "Cl +0.21"], "one_electron_levels_in_the_gap_eV": {"HSE06": ["1.88: up, filled, 70% on Bi, 28% on Cl"], "r²SCAN+rVV10 with spin–orbit coupling": ["1.50: filled", "2.49: empty"]}, "nearest_atoms": ["Bi -0.27 -0.21 -3.52", "Cl 0.43 0.58 -0.35", "O -0.78 1.67 -0.63", "O 2.21 -0.53 0.52", "O -2.31 -0.42 0.16", "Cl -2.28 1.40 -3.50", "O -0.11 -2.47 0.28", "Cl 1.49 1.74 -3.37", "Bi 2.13 1.36 1.68", "Cl -2.10 -2.33 -2.77", "Cl 1.78 -2.24 -2.63", "O 1.65 3.54 -0.11", "Bi -2.23 1.57 1.14", "Bi -0.17 3.74 -1.41", "Cl -0.10 -0.52 2.82", "O 3.69 1.62 0.17", "Bi 3.74 -0.51 -1.04", "Bi -2.04 -2.23 1.31", "Bi 1.69 -2.44 1.47", "Bi -0.13 -4.14 -1.13", "Bi -3.99 -0.45 -1.22", "O -2.16 3.63 -0.11", "Cl -0.19 3.53 2.54", "Bi 3.67 3.47 -1.16", "O -4.02 1.63 -0.09", "O -2.12 -4.22 0.03", "O -4.07 -2.35 -0.01", "O 3.83 -2.43 0.06", "O 1.83 -4.27 0.07"], "next_states_found": [{"higher_by_eV": {"HSE06": 1.18}, "net_spin_μB": 1, "structure": "One Cl lies in the sheet's middle plane, with 1 O at 1.68 Å and 2 Bi at 2.77 and 2.79 Å. Of the host's atoms, these have drawn together: Bi–Cl from 3.06 to 2.57 Å and Bi–Cl from 3.06 to 2.59 Å (×2). Of the host's atoms, these have drawn apart: Bi–Cl from 3.06 to 3.68 Å, Bi–Cl from 3.06 to 3.79 Å, Bi–Cl from 3.06 to 3.82 Å, Bi–Cl from 3.06 to 3.90 Å and Bi–O from 2.30 to 2.76 Å, among others. The sheet bends by 0.3 Å across the cell."}]}, {"charge": -1, "method": "HSE06", "net_spin_μB": 0, "structure": "One Bi lies 2.22 Å outwards and 0.45 Å sideways from a site of Bi, with 2 Cl at 2.64 and 2.72 Å. From it, that site's other neighbours are 2 Cl at 3.07 and 3.33 Å and 4 O at 3.36, 4.14, 4.52 and 4.86 Å. One Cl lies 0.89 Å inwards and 1.12 Å sideways from a site of Bi, with 1 O at 1.65 Å and 1 Bi at 2.70 Å. Of the host's atoms, these have drawn apart: Bi–Cl from 3.06 to 3.57 Å, Bi–Cl from 3.06 to 3.60 Å, Bi–Cl from 3.06 to 3.97 Å, Bi–O from 2.30 to 2.86 Å and Bi–O from 2.30 to 3.60 Å, among others. The sheet bends by 0.2 Å across the cell.", "Bader_charges_e": ["Bi +0.74", "Cl +0.21"], "one_electron_levels_in_the_gap_eV": {"HSE06": ["3.33: filled, 73% on Bi, 22% on Cl, 5% on O"]}, "charge_correction_eV": 0.6, "nearest_atoms": ["Bi -0.37 -0.06 -3.46", "Cl 0.49 0.50 -0.36", "O -0.69 1.63 -0.57", "O 2.28 -0.62 0.57", "O -2.27 -0.48 0.19", "O -0.07 -2.54 0.31", "Cl -2.38 1.65 -3.40", "Bi 2.11 1.29 1.66", "Cl 1.55 1.85 -3.27", "Cl 1.85 -2.36 -2.55", "Cl -2.14 -2.46 -2.75", "Bi -2.16 1.53 1.15", "O 1.69 3.48 -0.13", "Bi -0.11 3.64 -1.45", "O 3.71 1.56 0.16", "Cl -0.02 -0.59 2.86", "Bi 3.75 -0.59 -1.04", "Bi -2.01 -2.30 1.32", "Bi -0.08 -4.16 -1.13", "Bi 1.74 -2.51 1.50", "Bi -3.90 -0.51 -1.22", "O -2.13 3.55 -0.11", "Cl -0.14 3.48 2.57", "Bi 3.69 3.38 -1.18", "O -3.96 1.56 -0.09", "O -2.08 -4.28 0.04", "O -4.02 -2.41 -0.01", "O 3.88 -2.51 0.07", "O 1.87 -4.34 0.08"]}], "lowest_neutral_shapes_of_the_search": [{"method": "r²SCAN+rVV10, roughly, in the small cell", "above_the_lowest_eV": 0.0, "net_spin_μB": 1, "structure": "One Bi lies 2.20 Å outwards and 0.28 Å sideways from a site of Bi, with 4 Cl at 2.61, 2.65, 2.88 and 2.98 Å. From it, that site's other neighbours are 4 O at 3.32, 4.11, 4.36 and 4.57 Å. One Cl lies 0.86 Å inwards and 1.09 Å sideways from a site of Bi, with 1 O at 1.70 Å and 1 Bi at 2.70 Å. Of the host's atoms, these have drawn apart: Bi–Cl from 3.06 to 3.73 Å, Bi–Cl from 3.06 to 3.81 Å, Bi–O from 2.30 to 3.66 Å and O–O from 2.72 to 3.82 Å."}, {"method": "r²SCAN+rVV10, roughly, in the small cell", "above_the_lowest_eV": 0.77, "net_spin_μB": 1, "structure": "One Bi lies 0.91 Å outwards and 0.86 Å sideways from a site of Bi, with 1 O at 2.20 Å, 2 Cl at 2.60 and 2.92 Å and 1 Bi at 3.36 Å. From it, that site's other neighbours are 3 O at 2.88, 3.10 and 4.16 Å and 3 Cl at 3.01, 3.18 and 3.91 Å. One Cl lies 1.08 Å inwards and 1.27 Å sideways from a site of Bi, with 1 O at 1.69 Å and 2 Bi at 2.73 and 2.92 Å. Of the host's atoms, these have drawn together: Bi–Cl from 3.06 to 2.62 Å. Of the host's atoms, these have drawn apart: Bi–Cl from 3.06 to 3.54 Å, Bi–Cl from 3.06 to 3.59 Å (×2), Bi–Cl from 3.06 to 3.62 Å, Bi–Cl from 3.06 to 3.99 Å and Bi–O from 2.30 to 2.82 Å, among others. The sheet bends by 0.2 Å across the cell."}, {"method": "r²SCAN+rVV10, roughly, in the small cell", "above_the_lowest_eV": 1.19, "net_spin_μB": 1, "structure": "One Bi lies 1.88 Å outwards and 0.24 Å sideways from a site of Bi, with 4 Cl at 2.66, 2.71, 2.86 and 2.88 Å. From it, that site's other neighbours are 3 O at 3.97, 4.14 and 4.29 Å. One O lies 0.32 Å from the sheet's middle plane, with 1 O at 1.43 Å and 1 Bi at 2.18 Å. One Cl lies 0.40 Å along the normal and 0.56 Å sideways from a site of O, with 3 Bi at 2.66 (×2) and 2.91 Å. From it, that site's other neighbours are 4 O at 2.71, 2.76, 3.11 and 3.80 Å. Those two sites are 2.30 Å apart. Of the host's atoms, these have drawn apart: Bi–Cl from 3.06 to 3.60 Å, Bi–O from 2.30 to 2.76 Å, Bi–O from 2.30 to 2.77 Å and Bi–O from 2.30 to 3.12 Å."}], "the_same_neutral_atoms_as_another_defect": {"lower_by_eV": {"HSE06": 3.51, "r²SCAN+rVV10": 4.01}, "method": "HSE06", "net_spin_μB": 1, "structure": "One Cl lies 2.00 Å beyond the sheet's outer plane of atoms, leaning from its nearest atom, with 1 Cl at 2.64 Å."}, "run_times": ["r²SCAN+rVV10 single point in our DFT code (54 atoms): 20 s on 4 vCPUs (AMD EPYC).", "r²SCAN+rVV10 rough relaxations of the search, up to eight in turn, in our DFT code, 18 runs (55 atoms): 98 to 2,266 s each on 4 vCPUs (AMD EPYC, Intel Xeon).", "relaxations with a learned potential, and not DFT (55 atoms): 19 s on one shared H100.", "relaxations with the learned potential PET-MAD, and not DFT (55 atoms): 273 s on 16 vCPUs (AMD EPYC).", "r²SCAN+rVV10 single point in our DFT code, 6 runs (150 to 151 atoms): 66 to 350 s each on 16 vCPUs (AMD EPYC, AMD EPYC 9755, Intel Xeon).", "r²SCAN+rVV10 relaxation in our DFT code, 13 runs (151 atoms): 227 to 1,211 s each on 16 vCPUs (AMD EPYC, Intel Xeon).", "HSE06 single point in our DFT code (150 atoms): 15 s on one H200.", "HSE06 relaxation in our DFT code, 24 runs (151 atoms): 17 to 60 s each on one H100.", "r²SCAN+rVV10 search for a lower electronic state in our DFT code, 6 runs (151 atoms): 216 to 373 s each on 16 vCPUs (AMD EPYC, AMD EPYC 9755, Intel Xeon).", "HSE06 search for a lower electronic state in our DFT code, 6 runs (151 atoms): 44 to 63 s each on one H100.", "screened hybrid single point in our DFT code (150 atoms): 45 s on one H200.", "screened hybrid single point with a search for a lower electronic state in our DFT code, 4 runs (151 atoms): 52 to 140 s each on one H100.", "rev-vdW-DF2 single point in our DFT code (150 atoms): 45 s on 16 vCPUs (AMD EPYC).", "rev-vdW-DF2 relaxation with a search for a lower electronic state in our DFT code, 4 runs (151 atoms): 226 to 633 s each on 16 vCPUs (AMD EPYC, Intel Xeon).", "r²SCAN+rVV10 spin–orbit single point in our DFT code (150 atoms): 15 s on one H200.", "r²SCAN+rVV10 spin–orbit single point with a search for a lower electronic state in our DFT code, 4 runs (151 atoms): 15 to 44 s each on one H100."]}